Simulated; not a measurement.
{"formula": "Ag4Au2Sn3", "space_group": "C2/m", "property": "orbital make-up of the electronic states", "method": {"name": "r²SCAN, with Löwdin's projections of the states", "program": "our DFT code", "known_error": "In our tests on 61 crystals, our DFT code and VASP agreed within 0.05 eV on a centre and 1 point on a share nine times in ten, but another choice of orbitals often changes a share by 10 to 60% of itself, and typically moves a centre by 0.1 eV, or by 0.3 for an early metal's d and 0.7 for a metal's p."}, "notes": ["Our DFT code projects the states on free atoms' orbitals, made orthogonal by Löwdin's method, and our own script averages over energy, so counts and shares are approximate.", "A shell's centre is the mean energy of the middle 80% of its filled states, over all its element's atoms, and its marks are the means around their 10% and 90% points. Its count includes its share of the bonds, so a formally empty shell has one too.", "Energies are from the Fermi level, and states are counted down to −12 eV, or −17 for Sn 5s and Sn 5p. A shell may have gaps between its marks, so its centre is a mean and needn't be a level. Weight in a distant band can pull a mark far out, and the centre too.", "Densities of states are of both spins, and are converged to about 5%, except beside narrow peaks and in dips. Those at the Fermi level are averaged over about 0.1 eV, so beside a steep edge they take in its tail.", "The rest of the states lies in shells that aren't named, such as most elements' outer s, or in no orbital, as between the atoms. Most metals' empty p shells aren't projected on, so their neighbours' counts and shares take in part of that weight.", "These states are calculated without spin–orbit coupling, which would split Au 5d and Sn 5p."], "structure": {"cell": {"a": 8.443, "b": 4.789, "c": 10.118, "beta": 113.03}, "sites": [["Ag", "4i", 0.0952, 0, 0.7581], ["Ag", "4i", 0.3614, 0, 0.0613], ["Au", "4i", 0.2901, 0, 0.3309], ["Sn", "2a", 0, 0, 0], ["Sn", "4i", 0.3574, 0, 0.6285]], "relaxed_in": "r²SCAN", "starting_structure": "a calculated one from the Alexandria database"}, "values": {"filled_shells": {"Ag 4d": {"electrons_per_atom": 9.8, "centre_eV": -4.95, "lower_mark_eV": -6.1, "upper_mark_eV": -3.7}, "Au 5d": {"electrons_per_atom": 9.7, "centre_eV": -4.89, "lower_mark_eV": -6.1, "upper_mark_eV": -3.5}, "Sn 5s": {"electrons_per_atom": 1.7, "centre_eV": -7.32, "lower_mark_eV": -9.6, "upper_mark_eV": -1.8}, "Sn 5p": {"electrons_per_atom": 2.9, "centre_eV": -3.29, "lower_mark_eV": -6.5, "upper_mark_eV": -0.5}}, "states_at_the_fermi_level_per_eV_per_atom": 0.28, "mean_states_per_eV_per_atom_in_ranges_from_the_fermi_level": {"−1.5 to 0 eV": 0.36, "−0.3 to 0 eV": 0.34, "0 to 0.3 eV": 0.25, "0 to 1.5 eV": 0.28}, "shares_at_the_fermi_level_percent": {"Sn 5p": 57, "Ag 4d": 8, "Sn 5s": 7, "Au 5d": 6, "the rest": 21}, "states_at_the_fermi_level_per_eV_per_atom_of_its_element": {"Ag 4d": 0.05, "Au 5d": 0.081, "Sn 5s": 0.062, "Sn 5p": 0.49}}, "ground_state": {"method": "r²SCAN", "program": "our DFT code", "energy_above_hull_meV_per_atom": 48, "magnetic_order": "none"}, "notes_on_the_results": {"notes": ["Within 1.5 eV of the Fermi level the density of states, per eV and atom and averaged over about 0.1 eV, is highest (0.38) at −0.45 eV. Within 1.5 eV of the Fermi level it is lowest (0.23) at +0.25 eV.", "The remaining notes are on the crystal's structure and ground state.", "The crystal's relaxation began in space group P-1 with 9 atoms in the primitive cell, and ended within 0.03 Å of the higher symmetry of space group C2/m."]}, "run_times": {"this_property": ["Our DFT code, r²SCAN single point with density of states (9 atoms, 324 k-points, 1,792-point k-mesh for the density of states): 47 s on 16 vCPUs (AMD EPYC)."]}}